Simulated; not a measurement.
{"formula": "ScNbIr2Sb2", "space_group": "Pmn2_1", "property": "electric field gradients and quadrupole couplings", "method": {"name": "r²SCAN", "program": "dft", "known_error": "These runs use's own PAW data, which differ from the ground state's."}, "notes": ["The gradients are for atoms at rest. Vzz is the tensor's principal value of largest size. A coupling is the size of eQVzz/h, for the isotope's tabulated quadrupole moment Q (Stone, IAEA, INDC(NDS)-0833, 2021). A site's number counts its element's sites in the structure's order.", "Spin–orbit coupling is left out, which can move the gradients at and beside Ir and Sb. In our tests it moved some heavy elements' by next to nothing, and Bi's in Bi₂Se₃ by over half."], "caution": "Some of these results are doubtful; see the notes after them.", "structure": {"cell": {"a": 4.424, "b": 8.835, "c": 6.245}, "sites": [["Sc", "2a", 0, 0.1246, 0], ["Nb", "2a", 0, 0.6238, 0.0133], ["Ir", "2a", 0, 0.3851, 0.2717], ["Ir", "2a", 0, 0.8622, 0.2421], ["Sb", "2a", 0, 0.1197, 0.4971], ["Sb", "2a", 0, 0.6308, 0.5179]], "relaxed_in": "r²SCAN", "starting_structure": "a calculated one from the Open Quantum Materials Database"}, "values": {"sites": {"Sc": {"Vzz_1e21_V_per_m2": 1.05, "asymmetry": 0.2, "isotope": "45Sc", "quadrupole_coupling_size_MHz": 5.6, "highest_NQR_line_MHz": 1.2}, "Nb": {"Vzz_1e21_V_per_m2": 1.1, "asymmetry": 0.8, "isotope": "93Nb", "quadrupole_coupling_size_MHz": 8.5, "highest_NQR_line_MHz": 1.34}, "Ir1": {"Vzz_1e21_V_per_m2": -4.39, "asymmetry": 0.91, "Vzz_axis": "towards a neighbouring Sb", "isotope": "191Ir", "quadrupole_coupling_size_MHz": 86.6, "highest_NQR_line_MHz": 48.9}, "Ir2": {"Vzz_1e21_V_per_m2": 10.9, "asymmetry": 0.54, "Vzz_axis": "along its bonds to Nb and Sb", "isotope": "191Ir", "quadrupole_coupling_size_MHz": 214, "highest_NQR_line_MHz": 112}, "Sb1": {"Vzz_1e21_V_per_m2": 3.52, "asymmetry": 0.94, "isotope": "121Sb", "quadrupole_coupling_size_MHz": 46.2, "highest_NQR_line_MHz": 12.3}, "Sb2": {"Vzz_1e21_V_per_m2": -3.28, "asymmetry": 0.77, "isotope": "121Sb", "quadrupole_coupling_size_MHz": 43.1, "highest_NQR_line_MHz": 11.8}}}, "ground_state": {"method": "r²SCAN", "program": "dft", "energy_above_hull_meV_per_atom": 0, "magnetic_order": "none"}, "notes_on_the_results": {"notes": ["By Löwdin's projections in the DFT code, Ir1's d orbitals hold 8.11 electrons, and dxy + dx²−y² − (dxz + dyz)/2 − dz² is −0.11, with z along the axis of Vzz; Ir2's d orbitals hold 8.18 electrons, and dxy + dx²−y² − (dxz + dyz)/2 − dz² is +0.16, with z along the axis of Vzz. These counts move charge from anions to cations, so they compare only between sites with like neighbours, and to about 0.03 electron. A positive imbalance makes Vzz more positive, but uneven p orbitals, which aren't counted, often outweigh it.", "The gradient at Ir1 and Ir2 is less sure than the known error says.", "Where the asymmetry is near 1, Vzz's sign and axis say little.", "The remaining notes are on the crystal's structure and ground state.", "Without spin–orbit coupling, a narrow gap in r²SCAN of a compound of Sb, Te, Hg or Tl can be too wide as well as too narrow."]}, "run_times": {"this_property": ["r²SCAN single point with electric field gradients (12 atoms, 144 k-points): 43 s on 4 vCPUs (Intel Xeon).", "r²SCAN single point (12 atoms, 144 k-points): 40 s on 4 vCPUs (AMD EPYC).", "Together these used 5.5 vCPU-minutes."]}}